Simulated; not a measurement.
{"formula": "Cs4CaCd3Cl12", "space_group": "Im-3m", "property": "electric field gradients and quadrupole couplings", "method": {"name": "r²SCAN+rVV10", "program": "dft", "known_error": "In our tests on 74 crystals, 83 quadrupole couplings of various elements lay typically 10% from the measured ones, and within 25% four times in five, though small ones can be far off."}, "notes": ["The gradients are for atoms at rest. Vzz is the tensor's principal value of largest size. A coupling is the size of eQVzz/h, for the isotope's tabulated quadrupole moment Q (Stone, IAEA, INDC(NDS)-0833, 2021). A site's number counts its element's sites in the structure's order.", "The remaining notes are on the crystal's structure and ground state.", "The gap of a halide in r²SCAN+rVV10 is typically 25 to 35% too narrow, by our tests."], "values": {"sites": {"Cs": {"Vzz_1e21_V_per_m2": 0.85, "asymmetry": 0.0, "isotope": "133Cs", "quadrupole_coupling_size_MHz": 0.071, "highest_NQR_line_MHz": 0.015}, "Ca": {"Vzz_1e21_V_per_m2": 0.0}, "Cd": {"Vzz_1e21_V_per_m2": -1.99, "asymmetry": 0.0}, "Cl1": {"Vzz_1e21_V_per_m2": 12.0, "asymmetry": 0.0, "Vzz_axis": "along ⟨100⟩ (towards a neighbouring Cd)", "isotope": "35Cl", "quadrupole_coupling_size_MHz": 23.8, "highest_NQR_line_MHz": 11.9}, "Cl2": {"Vzz_1e21_V_per_m2": 8.13, "asymmetry": 0.0, "Vzz_axis": "along ⟨100⟩ (along its bonds to Ca and Cd)", "isotope": "35Cl", "quadrupole_coupling_size_MHz": 16.1, "highest_NQR_line_MHz": 8.03}}}, "structure": {"cell": {"a": 10.507}, "sites": [["Cs", "8c", 0.25, 0.25, 0.25], ["Ca", "2a", 0, 0, 0], ["Cd", "6b", 0, 0.5, 0.5], ["Cl", "12d", 0.25, 0, 0.5], ["Cl", "12e", 0.2542, 0, 0]], "relaxed_in": "r²SCAN+rVV10", "starting_structure": "a calculated one from the Alexandria database"}, "ground_state": {"method": "r²SCAN+rVV10", "program": "dft", "energy_above_hull_meV_per_atom": 0, "magnetic_order": "none"}, "notes_on_the_results": {"notes": ["By Löwdin's projections, Cl1's p orbital along the axis of Vzz holds 1.80 electrons, and the two across it 1.90 each on average; Cl2's p orbital along the axis of Vzz holds 1.80 electrons, and the two across it 1.88 each on average. These counts move charge from anions to cations, so they compare only between sites with like neighbours, and to about 0.03 electron. In our tests an imbalance of under 0.2 electron followed the gradient poorly."]}, "run_times": {"this_property": ["r²SCAN+rVV10 single point with electric field gradients (20 atoms, 4×4×4 k-mesh): 23 s on 4 vCPUs (Intel Xeon).", "r²SCAN+rVV10 single point (20 atoms, 4×4×4 k-mesh): 38 s on 4 vCPUs (Intel Xeon).", "Together these used 4.1 vCPU-minutes."]}}